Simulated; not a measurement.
{"formula": "KCaP3O9", "space_group": "Pnma", "property": "band gap", "method": {"name": "HSE06, without phonons or spin–orbit coupling, but for the values that name the coupling", "program": "dft"}, "notes": ["HSE06's band edges were sought on its k-mesh, at points where the ground state's bands lie at or near their edges, and where its own levels pointed to a narrower gap. So a place that symmetry doesn't fix is usually taken from those bands, and is only rough.", "Coordinates of k are in the reciprocal axes of the conventional cell."], "values": {"band_gap_eV": 7.15, "gap_type": "indirect", "valence_top_at": "near k = (0.33, 0.5, 0.5)", "conduction_bottom_at": "Γ", "least_direct_gap_eV": 7.23, "least_direct_gap_at": "Γ", "band_gap_with_spin_orbit_eV": 7.15}, "structure": {"cell": {"a": 9.668, "b": 7.599, "c": 12.377}, "sites": [["K", "4c", 0.0805, 0.25, 0.0812], ["Ca", "4c", 0.4791, 0.25, 0.7168], ["P", "4c", 0.1979, 0.25, 0.5364], ["P", "8d", 0.2476, 0.5543, 0.8473], ["O", "4c", 0.0942, 0.25, 0.6235], ["O", "4c", 0.3054, 0.25, 0.3164], ["O", "4c", 0.3493, 0.25, 0.5597], ["O", "8d", 0.121, 0.049, 0.8738], ["O", "8d", 0.1564, 0.5077, 0.2618], ["O", "8d", 0.1652, 0.0874, 0.456]], "relaxed_in": "r²SCAN", "starting_structure": "a calculated one from the Materials Cloud three-dimensional crystals database, as copied in the data set Massive Atomic Diversity"}, "ground_state": {"method": "r²SCAN", "program": "dft", "energy_above_hull_meV_per_atom": 6, "band_gap_eV": 6.1, "magnetic_order": "none"}, "notes_on_the_results": {"notes": ["Spin–orbit coupling doesn't change the gap in r²SCAN on this structure, and so is taken not to change HSE06's.", "The remaining notes are on the crystal's structure and ground state.", "Another structure of this formula, a measured one (COD 2203237) in space group P-6c2, lies 5 meV per atom below the crystal."], "on_the_method": {"known_error": "In our tests on 19 crystals other than halides to which it gave over 6 eV, HSE06 missed the measured gap, mostly an edge of absorption, by 0.65 eV on average, and was usually too narrow."}}, "run_times": {"this_property": ["HSE06 single point with band energies (56 atoms, 8 k-points, bands at 5 k-points): 37 s on 32 vCPUs (Intel Xeon).", "r²SCAN+SOC single point with band energies (56 atoms, 12 k-points, with a search for the band edges over many further k-points): 81 s on 16 vCPUs (Intel Xeon).", "Together these used 41 vCPU-minutes.", "Of these, the runs added for a study of the band edges with spin–orbit coupling (methods run: r²SCAN+SOC) used 22 vCPU-minutes.", "A calculation may also rest on runs that weren't added for it."]}}